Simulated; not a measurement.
{"formula": "Y2Ni2Ga", "space_group": "Immm", "property": "surface energy and work function", "of": {"face": "(1 0 1)", "termination": "half a plane of Ga, with Y at 0.75 Å beneath it as cut"}, "method": {"name": "r²SCAN on a slab", "program": "dft", "known_error": "In our r²SCAN tests, work functions were 0.2 eV too low on average and up to 0.7 (37 faces of 16 crystals), and five elements' mean surface energies within 21% of measurement; compounds' are untested."}, "notes": ["The slab has no spin, so any moment that Ni would take up at the face is left out.", "The surface stress is rough: in our test on one face of a metal, it went from 0.8 to 1.9 N/m with the mesh and the thickness.", "The cut leaves half of one plane on each side, and a face that ends in a whole plane can have very different values.", "The cut breaks 16.2 Y–Ga (3.14 to 3.23 Å), 16.2 Y–Ni (2.94 Å), 12.2 Y–Y (3.33 to 3.48 Å) and 8.1 Ni–Ga (2.53 Å) bonds per nm², for the two new faces together.", "The slab is bare and stoichiometric. A learned potential (PET-OMat) chose its cut and starting positions, from which r²SCAN relaxed it. A reconstruction may have been missed, and no other thickness was tried."], "caution": "The crystal's structure or ground state is in some doubt; see the notes after the results.", "values": {"surface_energy_J_per_m2": 1.52, "work_function_eV": 3.13, "tensile_surface_stress_averaged_over_directions_N_per_m": 1.5, "outer_atoms_move_out_from_slab_middle_A": {"Ga": -0.28}}, "structure": {"cell": {"a": 4.169, "b": 5.329, "c": 8.262}, "sites": [["Y", "4i", 0, 0, 0.2982], ["Ni", "4g", 0, 0.2676, 0], ["Ga", "2b", 0, 0.5, 0.5]], "relaxed_in": "r²SCAN", "starting_structure": "a calculated one from the Materials Project", "slab": {"atoms": 40, "thickness_A": 14.9, "surface_cell": {"a": 5.33, "b": 9.25, "gamma": 90.0}}}, "ground_state": {"method": "r²SCAN", "program": "dft", "energy_above_hull_meV_per_atom": 0, "magnetic_order": "none"}, "notes_on_the_results": {"notes": ["Another cut of this face gives 1.55 J/m², as the mean of its two sides.", "The remaining notes are on the crystal's structure and ground state.", "Learned potentials relaxed some other structures of this formula and put them higher, and DFT didn't calculate them, so one may still be lower."]}, "run_times": {"this_property": ["The learned potential PET-OMat, first guess at the structure, which DFT may not use (5 atoms): 7 s on 4 vCPUs (Intel Xeon).", "The learned potential PET-OMat, screening and relaxations of candidate slabs, 3 runs (at most 112 atoms): from 37 s (1 face) to 2.5 min (12 faces) on 16 vCPUs (AMD EPYC), summing to 3.8 min.", "r²SCAN relaxation in a fixed cell, 4 runs (cell with vacuum): from 32 s (20 atoms, 81 k-points, 4 steps) to 68 s (20 atoms, 49 k-points, 5 steps) on 16 vCPUs (AMD EPYC), summing to 3.4 min.", "r²SCAN single point, 5 runs: from 26 s (10 atoms, 1,188 k-points) to 80 s (40 atoms, 66 k-points, cell with vacuum) on 16 vCPUs (AMD EPYC), summing to 3.7 min.", "r²SCAN single point, 3 runs (5 atoms): from 41 s (2,178 k-points) to 75 s (2,288 k-points) on 4 vCPUs (AMD EPYC), summing to 3.1 min.", "Together these used 3.1 vCPU-hours.", "These runs were for 4 cuts of its faces together."]}}